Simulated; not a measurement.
{"formula": "V5W2Ir", "space_group": "I4/mmm", "property": "orbital make-up of the electronic states", "method": {"name": "r²SCAN, with Löwdin's projections of the states", "program": "our DFT code", "known_error": "In our tests on 61 crystals, our DFT code and VASP agreed within 0.05 eV on a centre and 1 point on a share nine times in ten, but another choice of orbitals often changes a share by 10 to 60% of itself, and typically moves a centre by 0.1 eV, or by 0.3 for an early metal's d and 0.7 for a metal's p."}, "notes": ["Our DFT code projects the states on free atoms' orbitals, made orthogonal by Löwdin's method, and our own script averages over energy, so counts and shares are approximate.", "A shell's centre is the mean energy of the middle 80% of its filled states, over all its element's atoms, and its marks are the means around their 10% and 90% points. Its count includes its share of the bonds, so a formally empty shell has one too.", "Energies are from the Fermi level, and states are counted down to −12 eV, or −17 for V 3d and W 5d. A shell may have gaps between its marks, so its centre is a mean and needn't be a level. Weight in a distant band can pull a mark far out, and the centre too.", "Densities of states are of both spins, and are converged to about 5%, except beside narrow peaks and in dips. Those at the Fermi level are averaged over about 0.1 eV, so beside a steep edge they take in its tail.", "The rest of the states lies in shells that aren't named, such as most elements' outer s, or in no orbital, as between the atoms. Most metals' empty p shells aren't projected on, so their neighbours' counts and shares take in part of that weight.", "These states are calculated without spin–orbit coupling, which would split Ir 5d and W 5d."], "structure": {"cell": {"a": 6.051, "c": 6.062}, "sites": [["V", "2a", 0, 0, 0], ["V", "8f", 0.25, 0.25, 0.25], ["W", "4c", 0, 0.5, 0], ["Ir", "2b", 0, 0, 0.5]], "relaxed_in": "r²SCAN", "starting_structure": "a calculated one from the Alexandria database"}, "values": {"filled_shells": {"V 3d": {"electrons_per_atom": 3.9, "centre_eV": -1.87, "lower_mark_eV": -4.3, "upper_mark_eV": -0.5}, "W 5d": {"electrons_per_atom": 5.1, "centre_eV": -2.48, "lower_mark_eV": -4.6, "upper_mark_eV": -0.9}, "Ir 5d": {"electrons_per_atom": 7.8, "centre_eV": -4.12, "lower_mark_eV": -5.1, "upper_mark_eV": -2.2}}, "states_at_the_fermi_level_per_eV_per_atom": 0.41, "mean_states_per_eV_per_atom_in_ranges_from_the_fermi_level": {"−1.5 to 0 eV": 1.11, "−0.3 to 0 eV": 0.42, "0 to 0.3 eV": 0.54, "0 to 1.5 eV": 0.88}, "shares_at_the_fermi_level_percent": {"V 3d": 63, "W 5d": 14, "Ir 5d": 4, "the rest": 19}, "states_at_the_fermi_level_per_eV_per_atom_of_its_element": {"V 3d": 0.41, "W 5d": 0.24, "Ir 5d": 0.14}}, "ground_state": {"method": "r²SCAN", "program": "our DFT code", "energy_above_hull_meV_per_atom": 31, "magnetic_order": "none"}, "notes_on_the_results": {"notes": ["Within 1.5 eV of the Fermi level the density of states, per eV and atom and averaged over about 0.1 eV, is highest (1.54) at +1.00 eV. It stays above half of that from +0.63 to +1.33 eV. Within 1.5 eV of the Fermi level it is lowest (0.39) at −0.10 eV."]}, "run_times": {"this_property": ["Our DFT code, r²SCAN single point with density of states (8 atoms, 8×8×8 k-mesh, 15×15×15 k-mesh for the density of states): 12 s on 16 vCPUs (AMD EPYC)."]}}